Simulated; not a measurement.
{"material": "amorphous Si₃N₄", "defect": "Se in place of N", "method": "These results are calculated by density functional theory, in the hybrid HSE06 unless a key names another functional. The film is modelled by 6 periodic cells, with no surface, which were chosen from 32 for a low energy, a wide gap and few dangling bonds. First learned NEP potentials quenched them from the melt at about 20 K/ps and a chosen density, with springs against gas molecules, and the learned PET-MAD-S 1.6 annealed those. r²SCAN then aged each by keeping whichever of over 100 local disturbances lowered it, and r²SCAN+rVV10 relaxed it to zero stress. Plain r²SCAN then relaxed its atoms once more. Each site is a random N atom of a cell. The film only relaxes about the defect, and isn't melted or annealed with it, so an impurity that was there during growth may be bonded otherwise. Our plane-wave PAW DFT code relaxed each charge at fixed volume and spin, first in r²SCAN (500 eV) from distorted starts and from the neighbouring charges' structures, and then in HSE06 (450 eV) from the best of those, at Γ. Spin–orbit coupling and zero-point motion are left out. Charged cells have Kumagai and Oba's correction, and vertical levels that of Gake et al., both in our own code, with the film's dielectric constants from perturbation theory in r²SCAN, at Γ in one to three of its cells.", "known_error": "In our tests, mostly on vacancies, H and main-group guests in oxides and nitrides, a site's thermodynamic level in HSE06 moved by 0.05 eV in VASP at the same structures (root mean square), by 0.2 in a cell four times as large, and by 0.2 with 60% more starts, which moved a mean of six sites by 0.1. Most hardly moved, and a few by 1 eV or more. Those starts moved HSE06's vertical levels by 0.4 eV, and formation energies in both HSE06 and r²SCAN by 0.2, apart from two sites in Si₃N₄. Where we compared them, HSE06's gaps of such cells lay from about 1.5 eV under measured ones (SiO₂ and AlN) to about 1 over (Nb₂O₅), so whether a level near an edge is in a real film's gap isn't settled.", "check_against_measurements": "We found no measured level of an identified defect in an amorphous nitride. In HSE06, eleven vertical levels in amorphous oxides were 0.9 eV from measured absorption, photoemission and detrapping energies (root mean square), which misses our bar of 0.6, though an absorption also has the attraction that these leave out. The error in a change was 1.2 eV, against 2.1 for predicting none. HSE06's thermodynamic levels in two silicate glasses failed against redox potentials in melts: under 80% of pairs were in order, and changes were worse than predicting none. A melt compensates each charge and these cells don't, and the errors follow the defect's charge, by about 1 eV for each unit.", "warnings": ["Some of these results are doubtful; see the notes after them."], "definitions": "A level is the Fermi level at which two relaxed charges are equal in energy, whatever barrier lies between them. A vertical level keeps the atoms of its first charge, and has no attraction between electron and hole. Each method's edges are its own highest filled and lowest empty levels of the same cell with nothing added. They can be tail states, and they and the film's own traps can lie on the miscoordinated atoms that a fast quench leaves. U is the level at which a charge gains an electron less that at which it loses one. It is given only at sites where every carrier is on or beside the defect, so its mean needn't be the difference of the mean levels. A carrier counts as spread if under about half of it lies in a sphere of 15 atoms' volume. So small a cell can't hold a shallow, hydrogen-like state. A state with no unpaired electron is spin-restricted. Each method has its own state of each charge, which is the lowest that it found, except that one with a spread carrier has to be 0.7 eV lower to count, and one with a carrier trapped elsewhere 0.5 eV. Charges that weren't tried can be lower, as the film itself can trap further carriers. A bond is any contact within 0.45 Å of the covalent radii's sum that no third atom bridges at over 80°. Formation energies have the Fermi level at the method's own valence edge, and exchange atoms with trigonal Se and N₂ molecules. They leave out what the glass itself gained, where undoing the defect shows a gain. An atom's spin or share is that in its Voronoi cell.", "charges_tried": ["+2", "+1", "0", "−1"], "site": "3 of 6", "place_angstrom": [0.64, 0.8, 7.42], "bonds_of_the_N_that_was_there_in_r2scan": "Si at 1.68, Si at 1.73, Si at 1.83 Å", "the_host_cells_atoms_by_number_of_bonds_in_r2scan": {"N": {"2": 2, "3": 58, "4": 4}, "Si": {"4": 46, "5": 2}}, "structure_before_relaxing_made_from_the_r2scan_host": {"lattice_angstrom": [[10.363, -0.041, -0.136], [-0.044, 10.863, -0.003], [-0.137, -0.004, 10.615]], "positions_angstrom": {"N1": [3.04, 2.51, 8.43], "N2": [-0.09, 9.05, 1.24], "N3": [1.96, 9.87, 6.26], "N4": [-0.07, 11.38, 4.75], "N5": [0.28, 3.41, 8.57], "N6": [6.81, 1.57, 6.49], "N7": [0.49, 6.35, 8.91], "N8": [5.92, 7.85, 3.99], "N9": [4.31, 0.57, 6.84], "N10": [3.05, 3.86, 4.14], "N11": [4.93, 1.54, 4.39], "N12": [10.06, 4.34, 0.41], "N13": [9.51, 6.53, 1.94], "N14": [2.11, 1.58, 4.83], "N15": [7.26, 5.48, 0.38], "N16": [8.99, 7.84, 4.51], "N17": [4.69, 0.67, 9.92], "N18": [4.78, 9.0, 10.05], "N19": [9.69, 5.72, 6.24], "N20": [2.15, 7.24, 5.91], "N21": [6.83, 2.34, 9.8], "N22": [4.6, 6.34, 0.4], "N23": [0.63, 3.12, 2.92], "N24": [9.13, 1.8, 0.97], "N25": [2.05, 4.66, 6.71], "N26": [8.69, 7.51, 9.84], "N27": [7.23, 5.23, 6.66], "N28": [8.1, 3.93, 2.38], "N29": [4.66, 8.51, 6.81], "N30": [4.69, 3.41, 6.43], "N31": [3.4, 6.92, 8.5], "N32": [0.88, 5.75, 4.14], "N33": [4.54, 5.79, 5.53], "N34": [4.69, 3.61, 0.44], "N35": [1.81, 2.39, 0.62], "N36": [10.05, 8.76, 7.19], "N37": [7.55, 8.2, 1.79], "N38": [2.55, 10.18, 0.77], "N39": [6.65, 3.65, 4.76], "N40": [8.69, -0.62, 2.88], "N41": [6.31, 1.79, 1.8], "N42": [3.6, 1.41, 2.37], "N43": [8.1, 1.71, 3.92], "N44": [7.56, 7.81, 6.54], "N45": [8.73, 0.95, 8.56], "N46": [0.87, 8.62, 3.64], "N47": [9.04, 2.95, 6.47], "N48": [3.75, 7.38, 2.89], "N49": [0.96, 0.48, 2.42], "N50": [7.62, 5.99, 4.08], "N51": [3.59, 9.48, 4.52], "N52": [2.67, 10.45, 8.66], "N53": [5.63, 10.14, 2.57], "N54": [8.56, 5.0, 8.76], "N55": [6.17, 7.05, 8.76], "N56": [2.23, 7.42, 0.35], "N57": [7.39, 10.55, 0.2], "N58": [5.56, 5.2, 2.7], "N59": [2.22, 4.71, 9.71], "N60": [8.18, 10.38, 5.86], "N61": [0.71, 9.08, 9.41], "N62": [2.53, 4.99, 1.76], "N63": [6.62, 9.94, 8.14], "Si64": [9.86, 1.98, 7.73], "Si65": [3.51, 10.14, 10.1], "Si66": [7.54, 6.21, 9.46], "Si67": [3.42, 2.16, 3.93], "Si68": [7.61, 0.29, 7.33], "Si69": [-0.07, 7.1, 3.56], "Si70": [3.61, 1.02, 8.36], "Si71": [1.25, 0.56, 5.87], "Si72": [4.93, 6.43, 3.76], "Si73": [6.28, 8.32, 7.52], "Si74": [5.98, 10.22, 9.72], "Si75": [1.0, 5.84, 5.91], "Si76": [5.22, 0.94, 2.8], "Si77": [3.81, 9.92, 6.21], "Si78": [7.52, 7.58, 3.44], "Si79": [2.05, 8.69, 4.9], "Si80": [8.7, 0.21, 4.36], "Si81": [7.75, 2.52, 5.39], "Si82": [1.98, 3.71, 8.28], "Si83": [2.07, 6.41, 9.5], "Si84": [8.74, 4.54, 7.14], "Si85": [10.15, 4.77, 9.37], "Si86": [2.92, 3.82, 0.46], "Si87": [9.01, 7.86, 0.9], "Si88": [2.27, 0.89, 1.43], "Si89": [0.0, 9.91, 2.71], "Si90": [6.99, 4.6, 3.44], "Si91": [5.61, 5.08, 0.93], "Si92": [0.8, 1.6, 3.7], "Si93": [5.21, 1.77, 6.05], "Si94": [1.71, 4.5, 3.22], "Si95": [7.26, 9.9, 1.81], "Si96": [1.07, 9.98, 7.97], "Si97": [3.63, 7.11, 6.8], "Si98": [0.2, 2.86, 1.2], "Si99": [5.88, 4.57, 6.0], "Si100": [3.42, 4.32, 5.73], "Si101": [7.94, 2.22, 2.23], "Si102": [5.66, 2.2, 0.15], "Si103": [3.22, 6.58, 1.46], "Si104": [8.75, 5.05, 1.27], "Si105": [8.83, 8.81, 6.04], "Si106": [4.71, 7.31, 9.63], "Si107": [1.38, 8.93, 0.37], "Si108": [10.0, 7.84, 8.69], "Si109": [8.15, 6.4, 5.68], "Si110": [8.03, 1.26, 10.16], "Si111": [4.7, 8.87, 3.36], "Se112": [0.64, 0.8, 7.42]}}, "gap_in_hse06_ev": 4.19, "gap_in_r2scan_ev": 3.3, "levels": [{"charges": "+2/+1", "above_valence_edge_in_hse06_ev": 0.42, "below_conduction_edge_in_hse06_ev": 3.77, "above_valence_edge_in_r2scan_ev": -0.11}, {"charges": "+1/0", "above_valence_edge_in_hse06_ev": 3.16, "below_conduction_edge_in_hse06_ev": 1.03, "above_valence_edge_in_r2scan_ev": 2.35}, {"charges": "0/−1", "above_valence_edge_in_hse06_ev": 1.39, "below_conduction_edge_in_hse06_ev": 2.8, "above_valence_edge_in_r2scan_ev": 1.0}, {"charges": "+1/−1", "above_valence_edge_in_hse06_ev": 2.27, "below_conduction_edge_in_hse06_ev": 1.91, "above_valence_edge_in_r2scan_ev": 1.67}], "vertical_levels": [{"from_charge": "+2", "to_charge": "+1", "above_valence_edge_in_hse06_ev": 1.5, "below_conduction_edge_in_hse06_ev": 2.68}, {"from_charge": "0", "to_charge": "+1", "above_valence_edge_in_hse06_ev": 0.59, "below_conduction_edge_in_hse06_ev": 3.6}, {"from_charge": "0", "to_charge": "−1", "above_valence_edge_in_hse06_ev": 3.36, "below_conduction_edge_in_hse06_ev": 0.82}], "u_by_charge_in_hse06_ev": {"+1": 2.74, "0": -1.77}, "states_in_hse06": [{"charge": "+2", "unpaired_electrons": 1, "carriers": "on or beside the defect", "lowest_of_the_charges_tried_at_fermi_levels": "below 0.42 eV", "formation_energy_in_r2scan_ev": 3.64, "correction_included_in_hse06_ev": 1.18, "bonds_of_the_added_Se": "Si at 2.20, Si at 2.22, Si at 2.32 Å", "atoms_with_most_spin": [{"atom": "N1", "spin": 0.51, "from_the_added_atom_angstrom": 2.4, "bonds": "Si at 1.67, Si at 1.69 Å"}, {"atom": "Se112", "spin": 0.3}], "unpaired_electrons_tried_in_either_method": [1], "starts": {"HSE06": 1, "r²SCAN": 12}, "largest_force_ev_per_angstrom": 0.029, "relaxed_positions_of_atoms_that_moved_over_0.15_angstrom": {"N1": [2.8, 2.32, 8.34], "N5": [0.2, 3.52, 8.63], "N36": [10.14, 8.63, 7.18], "N47": [8.89, 3.1, 6.49], "N52": [2.83, 10.23, 8.57], "N61": [0.78, 8.94, 9.41], "Si64": [9.51, 2.3, 7.84], "Si71": [1.41, 0.47, 5.72], "Si84": [8.65, 4.7, 7.13], "Si96": [1.25, 9.57, 7.92], "Se112": [0.89, 0.99, 7.79]}}, {"charge": "+1", "unpaired_electrons": 0, "lowest_of_the_charges_tried_at_fermi_levels": "above 0.42 eV and below 2.27 eV", "formation_energy_in_r2scan_ev": 3.52, "correction_included_in_hse06_ev": 0.39, "bonds_of_the_added_Se": "Si at 2.15, Si at 2.18, Si at 2.26 Å", "unpaired_electrons_tried_in_either_method": [0], "starts": {"HSE06": 1, "r²SCAN": 9}, "largest_force_ev_per_angstrom": 0.017, "relaxed_positions_of_atoms_that_moved_over_0.15_angstrom": {"N14": [2.16, 1.52, 4.69], "N36": [10.13, 8.63, 7.18], "N47": [8.88, 3.1, 6.5], "N52": [2.81, 10.27, 8.57], "Si64": [9.52, 2.29, 7.83], "Si71": [1.39, 0.43, 5.68], "Si84": [8.65, 4.7, 7.13], "Si96": [1.22, 9.62, 7.92], "Se112": [0.83, 0.96, 7.68]}}, {"charge": "0", "unpaired_electrons": 1, "carriers": "on or beside the defect", "formation_energy_in_r2scan_ev": 5.87, "bonds_of_the_added_Se": "Si at 2.29, Si at 2.38 Å", "shortest_new_or_shortened_unbridged_contacts_between_the_films_cations": ["Si64–Si71 at 2.53 Å"], "atoms_with_most_spin": [{"atom": "Se112", "spin": 0.56}, {"atom": "N45", "spin": 0.26, "from_the_added_atom_angstrom": 2.4, "bonds": "Si at 1.75, Si at 1.84, Si at 1.85 Å"}], "other_minima": [{"uncorrected_energy_over_this_in_hse06_ev": -0.46, "unpaired_electrons": 1, "carriers": "some trapped elsewhere in the film"}], "unpaired_electrons_tried_in_either_method": [1], "starts": {"HSE06": 2, "r²SCAN": 14}, "largest_force_ev_per_angstrom": 0.047, "relaxed_positions_of_atoms_that_moved_over_0.15_angstrom": {"N1": [2.76, 2.34, 8.22], "N3": [1.81, 10.04, 6.33], "N5": [0.24, 3.52, 8.4], "N7": [0.49, 6.2, 8.94], "N45": [8.64, 1.05, 8.38], "N52": [2.84, 10.27, 8.56], "N56": [2.25, 7.31, 0.46], "N61": [1.01, 8.65, 9.37], "Si64": [9.96, 2.02, 7.54], "Si71": [1.08, 0.86, 6.02], "Si79": [1.96, 8.81, 4.95], "Si96": [1.15, 9.71, 8.04], "Si108": [10.04, 7.68, 8.71], "Se112": [0.46, 0.59, 9.34]}}, {"charge": "−1", "unpaired_electrons": 0, "carriers": "on or beside the defect", "lowest_of_the_charges_tried_at_fermi_levels": "above 2.27 eV", "formation_energy_in_r2scan_ev": 6.87, "correction_included_in_hse06_ev": -0.08, "bonds_of_the_added_Se": "Si at 2.20, Si at 2.23, Si at 2.29 Å", "shortest_new_or_shortened_unbridged_contacts_between_the_films_cations": ["Si71–Si79 at 2.27 Å"], "unpaired_electrons_tried_in_either_method": [0, 2], "starts": {"HSE06": 1, "r²SCAN": 30}, "largest_force_ev_per_angstrom": 0.03, "relaxed_positions_of_atoms_that_moved_over_0.15_angstrom": {"N1": [3.14, 2.61, 8.58], "N3": [2.49, 9.26, 6.94], "N4": [-0.14, 11.15, 4.35], "N10": [2.94, 3.75, 4.17], "N14": [2.02, 1.4, 4.57], "N29": [4.79, 8.41, 6.86], "N31": [3.29, 7.07, 8.68], "N33": [4.62, 5.63, 5.28], "N38": [2.61, 10.09, 0.93], "N40": [8.53, -0.64, 2.82], "N47": [8.9, 3.05, 6.48], "N49": [0.86, 0.51, 2.2], "N52": [2.63, 10.63, 8.98], "N56": [2.14, 7.34, 0.53], "N61": [0.79, 8.96, 9.53], "Si64": [9.64, 2.22, 7.76], "Si65": [3.57, 10.17, 10.26], "Si71": [1.3, 0.04, 5.28], "Si77": [4.0, 9.86, 6.33], "Si83": [2.02, 6.43, 9.65], "Si84": [8.65, 4.66, 7.1], "Si92": [0.71, 1.58, 3.5], "Si96": [1.32, 9.76, 8.14], "Si97": [3.2, 7.68, 7.12], "Si107": [1.39, 8.89, 0.53], "Se112": [0.96, 0.96, 7.24]}}], "notes_on_the_results": {"warnings": ["In Si₃N₄, in both HSE06 and r²SCAN, a longer search lowered a few sites of defects in place of N by 2 eV or more, as the network rebonded about them, so these formation energies are the least settled."]}}